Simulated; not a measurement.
{"formula": "CsBiBe2Br8", "space_group": "R-3", "property": "refractive index and optical absorption", "method": {"name": "r²SCAN+rVV10 by independent particles, moved to HSE06's gap, without excitons, local fields, phonons or spin–orbit coupling", "program": "dft", "known_error": "In our tests on 54 crystals with direct gaps over 1.2 eV, it missed the refractive index measured below the gap by 3% on average, while Abbe numbers were about a quarter too high, and absorption near the edge was often only half the measured."}, "notes": ["If p, d or f levels of Bi form a band edge, spin–orbit coupling mixes them, which can brighten a weak or forbidden transition, though not one that parity forbids.", "The onsets share the error of HSE06's gap. In our tests on 56 compounds of Tl, Pb or Bi, HSE06 without spin–orbit coupling missed the measured gap by 0.5 eV on average, and was usually too wide.", "Coordinates of k are in the reciprocal axes of the conventional cell.", "The remaining notes are on the crystal's structure and ground state.", "Without spin–orbit coupling, the gap in r²SCAN+rVV10 of a compound of Pb, Bi or Po can be far wider than the real one, as it is in PbTe and Bi₂Te₃.", "With spin–orbit coupling a gap in r²SCAN+rVV10 is usually too narrow, so it needn't be nearer the real one than the gap without."], "caution": "Some of these results are doubtful; see the notes after them.", "structure": {"cell": {"a": 6.581, "c": 28.92}, "sites": [["Cs", "3a", 0, 0, 0], ["Bi", "3b", 0, 0, 0.5], ["Be", "6c", 0, 0, 0.2513], ["Br", "6c", 0, 0, 0.3237], ["Br", "18f", 0.0179, 0.3267, 0.7752]], "relaxed_in": "r²SCAN+rVV10", "starting_structure": "a calculated one from the Alexandria database"}, "values": {"refractive_index_at_long_wavelengths": 2.03, "electronic_permittivity": 4.12, "refractive_index_at_589_nm": 2.12, "refractive_index_at_589_nm_by_polarisation": {"across c": 2.11, "along c": 2.14}, "birefringence_at_long_wavelengths": 0.021, "birefringence_at_589_nm": 0.031, "abbe_number": 15, "onset_of_direct_absorption_at_1_per_μm_eV": 3.8, "onset_above_band_gap_eV": 0.07, "onset_of_direct_absorption_at_10_per_μm_eV": 3.81, "direct_absorption_at_589_nm_per_μm": 0, "efficiency_of_an_ideal_solar_cell_0.5_μm_thick_by_direct_absorption_percent": 0.3}, "ground_state": {"method": "r²SCAN+rVV10", "program": "dft", "energy_above_hull_meV_per_atom": 26, "magnetic_order": "none"}, "notes_on_the_results": {"notes": ["Every transition is moved up by 0.59 eV, which makes the least direct gap 3.80 eV, as in HSE06. The band gap in HSE06 is 3.72 eV, and without phonons nothing is absorbed between the two.", "The transition across r²SCAN+rVV10's least direct gap, at the zone-boundary point k = (0, 0.5, 1), is weak: its Kane energy 2|p|²/m is 0.56 eV, as a mean over polarisations (0.22 across c and 1.2 along c). The first transition at that point whose mean Kane energy is 1 eV or more lies 1.23 eV higher. But absorption is strong just above that gap, so the transition across the least direct gap doesn't describe the edge.", "Up to 11 eV, the mean ε₂, smoothed by 0.1 eV, has peaks of 5.7 at 5.0 eV and 5.3 at 9.7 eV.", "Spin–orbit coupling, which is left out, narrows the least direct gap by 1.28 eV, and may move the onsets by as much. The Abbe number would be lower, with the edge so near to blue light. A solar cell's efficiency could be far from this one.", "The remaining notes are on the crystal's structure and ground state.", "The crystal's relaxation moved far from the starting structure."]}, "run_times": {"this_property": ["HSE06 single point with band energies (12 atoms, 25 k-points, bands at 5 k-points): 16 s on 16 vCPUs (Intel Xeon).", "r²SCAN+rVV10 single point with independent-particle optics (12 atoms, 49 k-points, 106 bands, k·p interpolation between the k-points): 62 s on 4 vCPUs (Intel Xeon).", "r²SCAN+rVV10 single point with independent-particle optics (12 atoms, 49 k-points, 1 k-point for the optics, 27 empty bands): 53 s on 4 vCPUs (Intel Xeon).", "Together these used 12 vCPU-minutes."]}}